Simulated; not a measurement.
{"formula": "Ba4Sr3Zn", "space_group": "P4/mmm", "property": "magnetic ground state among collinear orders", "method": {"name": "r²SCAN", "program": "dft", "known_error": "On metals with no moment on V to Ni or in an f shell in our tests, it told rightly whether a magnet has a net moment or is an antiferromagnet in 4 of 7, gave moments to 7 of 18 that have no magnetic order, and made weak magnets' moments several times too large. Its competing phases and elements may have used one too. Put on one zero, their energies agreed within 0.13 meV per atom in nine of ten, but about one magnetic run in fifty ended in another state."}, "notes": ["The moments are spins alone, and a site's is that within a sphere whose radius is about 0.4 of its atom's shortest bond.", "A label such as Ba1 counts that element's sites, in the structure's order.", "r²SCAN can give a metal moments that are too large, or that the real one lacks, and can choose the wrong order."], "caution": "Some of these results are doubtful; see the notes after them.", "structure": {"cell": {"a": 4.205, "c": 24.578}, "sites": [["Ba", "2g", 0, 0, 0.1399], ["Ba", "2g", 0, 0, 0.4223], ["Sr", "1c", 0.5, 0.5, 0], ["Sr", "2h", 0.5, 0.5, 0.2782], ["Zn", "1d", 0.5, 0.5, 0.5]], "relaxed_in": "r²SCAN", "starting_structure": "a calculated one from the Alexandria database"}, "values": {"magnetic_order": "ferromagnetic", "kind_of_order_is_decided_in_this_method": false, "net_moment_μB_per_formula_unit": 0.33, "magnetisation_T": 0.009, "site_moments_μB": {"Ba1": -0.07, "Ba2": 0.04, "Zn": 0.13}, "spin_polarisation_at_fermi_level_percent": -1}, "ground_state": {"method": "r²SCAN", "program": "dft", "energy_above_hull_meV_per_atom": 7}, "notes_on_the_results": {"notes": ["By their coarse meshes of k-points, the list's energies can be several meV off.", "The polarisation is averaged over about 0.1 eV, and is negative since it favours the minority spin.", "The magnetic order is undecided, since a rougher run with opposed spins, which are slight within the atomic spheres, ended near or below parallel spins and wasn't followed up. The values are for the lowest of the other states.", "No state is clearly lower than this one, of those found from eight collinear starts. The list's distances and energies, per Zn, are from rougher runs with fewer k-points, on the structure relaxed from parallel spins. With the two compared states relaxed and with the full k-points, the best other state lies 200 meV per Zn higher. One rougher run, whose opposed spins are slight within the atomic spheres, ended 0.7 meV per Zn below parallel spins, and isn't counted among the other states. So their lead may be smaller."]}}